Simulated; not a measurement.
{"formula": "Ba2InSbSe5", "space_group": "Cmc2_1", "property": "an insulator's gap by self-consistent GW, the same whatever the starting functional", "method": {"name": "QSGW, starting from the crystal as relaxed in r²SCAN+rVV10", "program": "VASP 6.6.1; our DFT code", "as_run": ["QSGW, by VASP on top of our DFT code's G₀W₀, on the structure that r²SCAN+rVV10 relaxed in our DFT code, without spin–orbit coupling or phonons. Starting from HSE06, the levels and orbitals are iterated in both G and the screening."], "by_quantity": ["band gap, least direct gap: QSGW"], "in_general": "Quasiparticle self-consistent GW iterates the levels and orbitals until they reproduce themselves, so it doesn't depend on the starting functional. Its screening lacks the attraction between electrons and holes and is too weak, so its gaps were 0.55 eV wider than measured ones on average over 154 crystals (Großmann and colleagues, 2025). Spin–orbit coupling and phonons, which both narrow gaps, are left out. Our DFT code calculates the first step and VASP the further cycles. Our own scripts extrapolate the first step in plane waves and k-points, add the cycles' change, corrected for their coarse mesh, and interpolate onto denser bands."}, "notes": ["QSGW, by VASP on top of our DFT code's G₀W₀, on the structure that r²SCAN+rVV10 relaxed in our DFT code, without spin–orbit coupling or phonons. Starting from HSE06, the levels and orbitals are iterated in both G and the screening."], "values": {"band_gap_by_QSGW_in_eV": 2.08, "least_direct_gap_by_QSGW_in_eV": 2.63}, "structure": {"cell": {"a": 4.304, "b": 19.022, "c": 13.157}, "sites": [["Ba", "4a", 0, 0.1134, 0], ["Ba", "4a", 0, 0.1297, 0.3788], ["In", "4a", 0, 0.4393, 0.2418], ["Sb", "4a", 0, 0.218, 0.6658], ["Se", "4a", 0, 0.0439, 0.6306], ["Se", "4a", 0, 0.2836, 0.0252], ["Se", "4a", 0, 0.3104, 0.3213], ["Se", "4a", 0, 0.3545, 0.687], ["Se", "4a", 0, 0.4963, 0.9121]], "relaxed_in": "r²SCAN+rVV10", "starting_structure": "a measured one from the Crystallography Open Database"}, "notes_on_the_results": {"notes": ["Band gap by QSGW: 2.08 eV, indirect, from a point near k = (0.27, 0.95, 0.01) to Γ. The least direct gap is 2.63 eV, at Γ. Here k is in the reciprocal axes of the conventional cell.", "Between the two edge states HSE06 gives a gap of 1.48 eV, one step of GW from it gives 1.91 and QSGW gives 2.08.", "Spin–orbit coupling narrows r²SCAN's gap by 0.02 eV, which isn't included."], "on_the_method": {"caveats": ["The numerical error is about ±0.10 eV, its largest part from the first step's extrapolations."], "uncertainty_of_the_calculation": {"band gap": "0.1 eV"}}}, "run_times": {"this_calculation": ["Our DFT code, G₀W₀@HSE06 quasiparticle energies with their ground state, 2 runs (18 atoms, 1,351 bands, 100 eV screening cutoff): 1.8 min (5 k-points) and 2.5 min (10 k-points) on 16 vCPUs (AMD EPYC).", "Our DFT code, G₀W₀@r²SCAN quasiparticle energies with their ground state, 2 runs (18 atoms, 3 k-points): 60 s (1,351 bands, 100 eV screening cutoff) and 1.7 min (1,458 bands, 105 eV screening cutoff) on 4 vCPUs (Intel Xeon).", "Our DFT code, G₀W₀@r²SCAN quasiparticle energies with their ground state (18 atoms, 3 k-points, 2,734 bands, 165 eV screening cutoff): 5.9 min on 16 vCPUs (AMD EPYC).", "Our DFT code, G₀W₀@r²SCAN quasiparticle energies with their ground state (18 atoms, 3 k-points, 5,269 bands, 260 eV screening cutoff): 3.2 min on 60 vCPUs (AMD EPYC).", "Our DFT code, r²SCAN+rVV10 single point with band energies (18 atoms, 20 k-points, bands at 3 k-points): 45 s on 4 vCPUs (Intel Xeon).", "Our DFT code, r²SCAN single point, 2 runs (18 atoms): 50 s (20 k-points) and 2.4 min (80 k-points) on 4 vCPUs (Intel Xeon).", "Our DFT code, r²SCAN single point with band energies, 2 runs (18 atoms, 20 k-points): 12 s (bands at 21 k-points) and 18 s (bands at 49 k-points) on 16 vCPUs (AMD EPYC).", "Our DFT code, r²SCAN single point with band energies, 2 runs (18 atoms, 20 k-points): 61 s (bands at 2 k-points) and 2.0 min (bands at 17 k-points) on 4 vCPUs (Intel Xeon).", "Our DFT code, r²SCAN+SOC single point with band energies (18 atoms, 20 k-points, with a search for the band edges over many further k-points): 68 s on 16 vCPUs (AMD EPYC)."]}}